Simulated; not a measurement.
{"formula": "SrVAsO6", "space_group": "P-31c", "property": "large polarons", "method": {"name": "r²SCAN, by Fröhlich's model and Feynman's solution of it, from the band masses, the Born charges and the vibrations at Γ", "program": "dft", "known_error": "In our tests on six simple semiconductors and halides, the electrons' coupling lay within 20% of the value that follows from measurements in five (listed by Devreese, arXiv:cond-mat/0004497) and was half of it in CuCl (whose measured phonon we took from memory), and holes, edges of d or f bands and compounds of Pb, Bi or Po weren't tested."}, "notes": ["The remaining notes are on the crystal's structure and ground state.", "The gap in r²SCAN is typically 20 to 30% too narrow, by our tests."], "caution": "Some of these results are doubtful; see the notes after them.", "values": {"electron_frohlich_coupling": null, "electron_polaron_binding_meV": null, "electron_polaron_mass_m_e": null, "hole_frohlich_coupling": null, "hole_polaron_binding_meV": null, "hole_polaron_mass_m_e": null, "mean_longitudinal_polar_phonon_meV": null}, "structure": {"cell": {"a": 4.949, "c": 10.742}, "sites": [["Sr", "2b", 0, 0, 0], ["V", "2c", "1/3", "2/3", 0.25], ["As", "2d", "2/3", "1/3", 0.25], ["O", "12i", 0.0063, 0.3917, 0.653]], "relaxed_in": "r²SCAN", "starting_structure": "a calculated one from the Alexandria database"}, "ground_state": {"method": "r²SCAN", "program": "dft", "energy_above_hull_meV_per_atom": 58, "magnetic_order": "none"}, "notes_on_the_results": {"notes": ["A vibration at Γ is imaginary, at 72i cm⁻¹, so the crystal would distort. That vibration's kinetic energy is 44% As and 42% V. The model can't be solved with that vibration. ε∞, which doesn't depend on the vibrations, is 4.46."]}, "run_times": {"this_property": ["r²SCAN DFPT Γ-point phonons, permittivity and Born charges with their ground state (18 atoms, 75 k-points, further k-points of its own for the field's response): 67 s on 16 vCPUs (AMD EPYC).", "r²SCAN single point with band energies, 2 runs (18 atoms, 48 k-points): 9 s (bands at 56 k-points) and 12 s (bands at 204 k-points) on 16 vCPUs (AMD EPYC).", "r²SCAN single point with band energies, 3 runs (18 atoms, 48 k-points): from 10 s (bands at 1 k-point) to 12 s (bands at 3 k-points) on 4 vCPUs, summing to 33 s.", "Together these used 26 vCPU-minutes."]}}